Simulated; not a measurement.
{"material": "amorphous Sc₀.₆Ca₀.₄O₁.₃ on 4H-SiC", "family": "amorphous insulators on GaN and silicon carbide", "design": {"channel": "4H-SiC", "host": "Sc", "guest": "Ca", "share": 0.4, "nitrogen": 0}, "what": "one periodic stack of amorphous Sc₀.₆Ca₀.₄O₁.₃ and 4H-SiC(0001), with two interfaces", "formula": "Ca17Sc26C120H24O68Si120", "method": "Quenched from the melt with the learned potential PET-MAD, and partly relaxed in r²SCAN with the channel's inner planes held. The barriers use this stack's line-up, HSE06 edges for the channel, and dielectric-dependent PBE0 edges for the vibrating glass. The channel is two mirrored halves, whose backs are capped with hydrogen and face each other across a gap.", "check_against_measurements": {"summary": "Barriers for holes were compared with 18 photoemission values from three groups, mostly of simple oxides on GaN. A change of insulator within one group's values was 0.63 eV off, against 1.03 eV for predicting no change, but among the metal oxides alone it was hardly better than predicting no change. Barriers for electrons failed the same check (1.6 eV off, no better than no change), and oxynitrides, the interface's own dipole and the other properties are unchecked.", "properties": {"barrier for holes": {"bar": "missed, with an error in a change of 0.63 eV, where 0.5 was allowed and predicting no change gives 1.03", "least_change_taken_as_resolved": "0.65 eV"}}, "failed": {"barrier for electrons": "an error in a change of 1.63 eV, against a bar of 0.50 and 1.60 for predicting no change"}}, "caveats": ["The hybrid's gaps of these glasses can miss those of real films by about 2 eV either way. Silica's is 9.9 eV against a measured 8.9 (Afanas'ev and Stesmans, 2000), and MgO's barriers on GaN are 2.3 eV for holes and 0.1 for electrons, against a measured 1.2 and 2.8 (Supardan and colleagues, 2019)."], "caution": "Some of these results are doubtful; see the notes after them.", "quench_ps": 13.8, "barriers_ev": {"electrons": 0.025, "holes": 2.492}, "r2scan_gap_at_one_k_point_ev": 2.111, "largest_force_left_ev_angstrom": 0.045, "structure_from_learned_potential": {"lattice_angstrom": [[9.228, 5.328, 0.0], [-9.228, 5.328, 0.0], [0.0, 0.0, 47.127]], "sites_fractional": [["Si", 0.0009, 0.5034, 0.5814], ["Si", 0.1661, 0.8347, 0.5816], ["Si", 0.9985, 0.0023, 0.5818], ["Si", 0.1661, 0.3351, 0.5833], ["Si", 0.329, 0.6679, 0.5815], ["Si", 0.3315, 0.168, 0.5809], ["Si", 0.4985, 0.5055, 0.5815], ["Si", 0.6634, 0.8346, 0.5822], ["Si", 0.4942, 0.9988, 0.5816], ["Si", 0.664, 0.3329, 0.5814], ["Si", 0.8315, 0.6675, 0.5816], ["Si", 0.8366, 0.1712, 0.5831], ["C", 0.165, 0.6689, 0.5677], ["C", 0.3307, 0.001, 0.5676], ["C", 0.1648, 0.1683, 0.5685], ["C", 0.3309, 0.5016, 0.5685], ["C", 0.4976, 0.8336, 0.5685], ["C", 0.4989, 0.3366, 0.5684], ["C", 0.6667, 0.6698, 0.5683], ["C", 0.8313, 0.0017, 0.5688], ["C", 0.6657, 0.1662, 0.5692], ["C", 0.832, 0.5009, 0.5685], ["C", 0.9987, 0.8345, 0.5689], ["C", 0.0006, 0.3363, 0.5688], ["Si", 0.1664, 0.667, 0.5279], ["Si", 0.3328, 1.0, 0.5279], ["Si", 0.1661, 0.167, 0.5283], ["Si", 0.3325, 0.4999, 0.5284], ["Si", 0.4997, 0.8333, 0.5283], ["Si", 0.4998, 0.334, 0.5282], ["Si", 0.6668, 0.6674, 0.5282], ["Si", 0.8328, 0.0004, 0.5285], ["Si", 0.6667, 0.1664, 0.5286], ["Si", 0.8331, 0.5001, 0.5282], ["Si", 0.9998, 0.8336, 0.5284], ["Si", 0.0002, 0.3337, 0.5285], ["C", 0.1667, 0.5, 0.5148], ["C", 0.3333, 0.8333, 0.5148], ["C", 0.1667, 1.0, 0.5148], ["C", 0.3333, 0.3333, 0.5148], ["C", 0.5, 0.6667, 0.5148], ["C", 0.5, 0.1667, 0.5148], ["C", 0.6667, 0.5, 0.5148], ["C", 0.8333, 0.8333, 0.5148], ["C", 0.6667, 1.0, 0.5148], ["C", 0.8333, 0.3333, 0.5148], ["C", 0.0, 0.6667, 0.5148], ["C", 0.0, 0.1667, 0.5148], ["Si", 0.1667, 0.5, 0.4746], ["Si", 0.3333, 0.8333, 0.4746], ["Si", 0.1667, 1.0, 0.4746], ["Si", 0.3333, 0.3333, 0.4746], ["Si", 0.5, 0.6667, 0.4746], ["Si", 0.5, 0.1667, 0.4746], ["Si", 0.6667, 0.5, 0.4746], ["Si", 0.8333, 0.8333, 0.4746], ["Si", 0.6667, 1.0, 0.4746], ["Si", 0.8333, 0.3333, 0.4746], ["Si", 0.0, 0.6667, 0.4746], ["Si", 0.0, 0.1667, 0.4746], ["C", 0.1667, 0.6667, 0.4613], ["C", 0.3333, 0.0, 0.4613], ["C", 0.1667, 0.1667, 0.4613], ["C", 0.3333, 0.5, 0.4613], ["C", 0.5, 0.8333, 0.4613], ["C", 0.5, 0.3333, 0.4613], ["C", 0.6667, 0.6667, 0.4613], ["C", 0.8333, 0.0, 0.4613], ["C", 0.6667, 0.1667, 0.4613], ["C", 0.8333, 0.5, 0.4613], ["C", 0.0, 0.8333, 0.4613], ["C", 0.0, 0.3333, 0.4613], ["Si", 0.1667, 0.6667, 0.4212], ["Si", 0.3333, 0.0, 0.4212], ["Si", 0.1667, 0.1667, 0.4212], ["Si", 0.3333, 0.5, 0.4212], ["Si", 0.5, 0.8333, 0.4212], ["Si", 0.5, 0.3333, 0.4212], ["Si", 0.6667, 0.6667, 0.4212], ["Si", 0.8333, 0.0, 0.4212], ["Si", 0.6667, 0.1667, 0.4212], ["Si", 0.8333, 0.5, 0.4212], ["Si", 0.0, 0.8333, 0.4212], ["Si", 0.0, 0.3333, 0.4212], ["C", 1.0, 0.5, 0.408], ["C", 0.1667, 0.8333, 0.408], ["C", 0.0, 0.0, 0.408], ["C", 0.1667, 0.3333, 0.408], ["C", 0.3333, 0.6667, 0.408], ["C", 0.3333, 0.1667, 0.408], ["C", 0.5, 0.5, 0.408], ["C", 0.6667, 0.8333, 0.408], ["C", 0.5, 1.0, 0.408], ["C", 0.6667, 0.3333, 0.408], ["C", 0.8333, 0.6667, 0.408], ["C", 0.8333, 0.1667, 0.408], ["Si", 1.0, 0.5, 0.3678], ["Si", 0.1667, 0.8333, 0.3678], ["Si", 0.0, 0.0, 0.3678], ["Si", 0.1667, 0.3333, 0.3678], ["Si", 0.3333, 0.6667, 0.3678], ["Si", 0.3333, 0.1667, 0.3678], ["Si", 0.5, 0.5, 0.3678], ["Si", 0.6667, 0.8333, 0.3678], ["Si", 0.5, 1.0, 0.3678], ["Si", 0.6667, 0.3333, 0.3678], ["Si", 0.8333, 0.6667, 0.3678], ["Si", 0.8333, 0.1667, 0.3678], ["C", 0.1667, 0.6667, 0.3544], ["C", 0.3333, 0.0, 0.3544], ["C", 0.1667, 0.1667, 0.3544], ["C", 0.3333, 0.5, 0.3544], ["C", 0.5, 0.8333, 0.3544], ["C", 0.5, 0.3333, 0.3544], ["C", 0.6667, 0.6667, 0.3544], ["C", 0.8333, 0.0, 0.3544], ["C", 0.6667, 0.1667, 0.3544], ["C", 0.8333, 0.5, 0.3544], ["C", 0.0, 0.8333, 0.3544], ["C", 0.0, 0.3333, 0.3544], ["H", 0.1667, 0.6667, 0.3317], ["H", 0.3333, 0.0, 0.3317], ["H", 0.1667, 0.1667, 0.3317], ["H", 0.3333, 0.5, 0.3317], ["H", 0.5, 0.8333, 0.3317], ["H", 0.5, 0.3333, 0.3317], ["H", 0.6667, 0.6667, 0.3317], ["H", 0.8333, 0.0, 0.3317], ["H", 0.6667, 0.1667, 0.3317], ["H", 0.8333, 0.5, 0.3317], ["H", 0.0, 0.8333, 0.3317], ["H", 0.0, 0.3333, 0.3317], ["Si", 0.0032, 0.504, 0.9973], ["Si", 0.1657, 0.8353, 0.0], ["Si", 0.0019, 0.0006, 0.9993], ["Si", 0.1724, 0.3411, 0.9977], ["Si", 0.3369, 0.675, 0.9987], ["Si", 0.3354, 0.1686, 0.0074], ["Si", 0.5032, 0.5032, 0.999], ["Si", 0.6695, 0.8366, 0.9989], ["Si", 0.5062, 0.0095, 0.9988], ["Si", 0.6742, 0.3373, 0.0003], ["Si", 0.8344, 0.6679, 0.0003], ["Si", 0.8355, 0.1681, 0.9997], ["C", 0.1692, 0.6702, 0.0128], ["C", 0.3354, 0.0016, 0.0136], ["C", 0.1687, 0.1712, 0.0126], ["C", 0.3374, 0.5056, 0.0121], ["C", 0.5032, 0.8401, 0.0124], ["C", 0.5037, 0.3363, 0.0131], ["C", 0.6672, 0.668, 0.0131], ["C", 0.8366, 0.002, 0.0131], ["C", 0.6705, 0.1707, 0.0138], ["C", 0.837, 0.5031, 0.0135], ["C", 0.0004, 0.8352, 0.0137], ["C", 0.0043, 0.3364, 0.0121], ["Si", 0.1666, 0.6666, 0.0528], ["Si", 0.3337, 0.9993, 0.0541], ["Si", 0.166, 0.1676, 0.0538], ["Si", 0.3338, 0.5017, 0.0527], ["Si", 0.5007, 0.8345, 0.0527], ["Si", 0.5013, 0.3346, 0.0541], ["Si", 0.6665, 0.6672, 0.0531], ["Si", 0.8335, 0.9999, 0.0531], ["Si", 0.6679, 0.1672, 0.0534], ["Si", 0.8348, 0.5005, 0.0532], ["Si", 0.9993, 0.833, 0.0534], ["Si", 0.001, 0.3345, 0.0525], ["C", 0.1667, 0.5, 0.0667], ["C", 0.3333, 0.8333, 0.0667], ["C", 0.1667, 1.0, 0.0667], ["C", 0.3333, 0.3333, 0.0667], ["C", 0.5, 0.6667, 0.0667], ["C", 0.5, 0.1667, 0.0667], ["C", 0.6667, 0.5, 0.0667], ["C", 0.8333, 0.8333, 0.0667], ["C", 0.6667, 1.0, 0.0667], ["C", 0.8333, 0.3333, 0.0667], ["C", 0.0, 0.6667, 0.0667], ["C", 0.0, 0.1667, 0.0667], ["Si", 0.1667, 0.5, 0.1069], ["Si", 0.3333, 0.8333, 0.1069], ["Si", 0.1667, 1.0, 0.1069], ["Si", 0.3333, 0.3333, 0.1069], ["Si", 0.5, 0.6667, 0.1069], ["Si", 0.5, 0.1667, 0.1069], ["Si", 0.6667, 0.5, 0.1069], ["Si", 0.8333, 0.8333, 0.1069], ["Si", 0.6667, 1.0, 0.1069], ["Si", 0.8333, 0.3333, 0.1069], ["Si", 0.0, 0.6667, 0.1069], ["Si", 0.0, 0.1667, 0.1069], ["C", 0.1667, 0.6667, 0.1202], ["C", 0.3333, 0.0, 0.1202], ["C", 0.1667, 0.1667, 0.1202], ["C", 0.3333, 0.5, 0.1202], ["C", 0.5, 0.8333, 0.1202], ["C", 0.5, 0.3333, 0.1202], ["C", 0.6667, 0.6667, 0.1202], ["C", 0.8333, 0.0, 0.1202], ["C", 0.6667, 0.1667, 0.1202], ["C", 0.8333, 0.5, 0.1202], ["C", 0.0, 0.8333, 0.1202], ["C", 0.0, 0.3333, 0.1202], ["Si", 0.1667, 0.6667, 0.1603], ["Si", 0.3333, 0.0, 0.1603], ["Si", 0.1667, 0.1667, 0.1603], ["Si", 0.3333, 0.5, 0.1603], ["Si", 0.5, 0.8333, 0.1603], ["Si", 0.5, 0.3333, 0.1603], ["Si", 0.6667, 0.6667, 0.1603], ["Si", 0.8333, 0.0, 0.1603], ["Si", 0.6667, 0.1667, 0.1603], ["Si", 0.8333, 0.5, 0.1603], ["Si", 0.0, 0.8333, 0.1603], ["Si", 0.0, 0.3333, 0.1603], ["C", 1.0, 0.5, 0.1735], ["C", 0.1667, 0.8333, 0.1735], ["C", 0.0, 0.0, 0.1735], ["C", 0.1667, 0.3333, 0.1735], ["C", 0.3333, 0.6667, 0.1735], ["C", 0.3333, 0.1667, 0.1735], ["C", 0.5, 0.5, 0.1735], ["C", 0.6667, 0.8333, 0.1735], ["C", 0.5, 1.0, 0.1735], ["C", 0.6667, 0.3333, 0.1735], ["C", 0.8333, 0.6667, 0.1735], ["C", 0.8333, 0.1667, 0.1735], ["Si", 1.0, 0.5, 0.2137], ["Si", 0.1667, 0.8333, 0.2137], ["Si", 0.0, 0.0, 0.2137], ["Si", 0.1667, 0.3333, 0.2137], ["Si", 0.3333, 0.6667, 0.2137], ["Si", 0.3333, 0.1667, 0.2137], ["Si", 0.5, 0.5, 0.2137], ["Si", 0.6667, 0.8333, 0.2137], ["Si", 0.5, 1.0, 0.2137], ["Si", 0.6667, 0.3333, 0.2137], ["Si", 0.8333, 0.6667, 0.2137], ["Si", 0.8333, 0.1667, 0.2137], ["C", 0.1667, 0.6667, 0.2271], ["C", 0.3333, 0.0, 0.2271], ["C", 0.1667, 0.1667, 0.2271], ["C", 0.3333, 0.5, 0.2271], ["C", 0.5, 0.8333, 0.2271], ["C", 0.5, 0.3333, 0.2271], ["C", 0.6667, 0.6667, 0.2271], ["C", 0.8333, 0.0, 0.2271], ["C", 0.6667, 0.1667, 0.2271], ["C", 0.8333, 0.5, 0.2271], ["C", 0.0, 0.8333, 0.2271], ["C", 0.0, 0.3333, 0.2271], ["H", 0.1667, 0.6667, 0.2498], ["H", 0.3333, 0.0, 0.2498], ["H", 0.1667, 0.1667, 0.2498], ["H", 0.3333, 0.5, 0.2498], ["H", 0.5, 0.8333, 0.2498], ["H", 0.5, 0.3333, 0.2498], ["H", 0.6667, 0.6667, 0.2498], ["H", 0.8333, 0.0, 0.2498], ["H", 0.6667, 0.1667, 0.2498], ["H", 0.8333, 0.5, 0.2498], ["H", 0.0, 0.8333, 0.2498], ["H", 0.0, 0.3333, 0.2498], ["Sc", 0.9435, 0.9215, 0.7633], ["Sc", 0.9932, 0.8291, 0.9405], ["O", 0.6089, 0.9927, 0.9132], ["O", 0.3528, 0.4111, 0.7314], ["Sc", 0.8912, 0.4504, 0.8244], ["Sc", 0.0849, 0.3792, 0.7812], ["O", 0.5639, 0.7702, 0.6752], ["O", 0.1668, 0.8499, 0.9661], ["Sc", 0.8261, 0.4941, 0.6386], ["Sc", 0.867, 0.0698, 0.8145], ["O", 0.955, 0.2955, 0.8159], ["O", 0.6173, 0.7089, 0.7299], ["Sc", 0.3263, 0.0124, 0.6408], ["O", 0.1622, 0.3277, 0.6177], ["Ca", 0.5812, 0.5188, 0.759], ["O", 0.9025, 0.6147, 0.8496], ["O", 0.4254, 0.103, 0.8323], ["Ca", 0.5693, 0.8664, 0.7565], ["Ca", 0.0287, 0.5212, 0.9179], ["O", 0.4044, 0.4614, 0.6739], ["O", 0.8771, 0.7838, 0.6793], ["O", 0.9713, 0.3954, 0.7477], ["O", 0.013, 0.6741, 0.7284], ["Ca", 0.4885, 0.3497, 0.6429], ["O", 0.2821, 0.6377, 0.6722], ["O", 0.2406, 0.517, 0.9067], ["Sc", 0.5554, 0.32, 0.8208], ["O", 0.5424, 0.6438, 0.913], ["O", 0.3179, 0.6679, 0.6163], ["O", 0.8243, 0.6184, 0.9083], ["O", 0.2097, 0.8653, 0.6732], ["Sc", 0.8307, 0.8419, 0.6398], ["O", 0.8385, 0.7083, 0.7725], ["Ca", 0.1034, 0.5292, 0.7067], ["O", 0.7909, 0.9702, 0.7782], ["O", 0.8422, 0.0078, 0.6642], ["Sc", 0.8871, 0.5352, 0.7602], ["O", 0.0784, 0.1935, 0.769], ["O", 0.4776, 0.991, 0.6161], ["O", 0.4978, 0.52, 0.6161], ["Sc", 0.356, 0.5335, 0.9402], ["O", 0.4955, 0.1006, 0.669], ["Ca", 0.9748, 0.816, 0.8785], ["O", 0.3719, 0.7518, 0.8453], ["Sc", 0.6824, 0.8525, 0.9238], ["O", 0.5059, 0.0324, 0.9649], ["Sc", 0.843, 0.5981, 0.6983], ["Sc", 0.7483, 0.8775, 0.7001], ["Ca", 0.9125, 0.1755, 0.7279], ["O", 0.1657, 0.1169, 0.666], ["O", 0.873, 0.2749, 0.9119], ["O", 0.3981, 0.8591, 0.7902], ["Sc", 0.6907, 0.1915, 0.9381], ["O", 0.0038, 0.5082, 0.9636], ["O", 0.8324, 0.666, 0.9655], ["Ca", 0.4218, 0.8794, 0.692], ["O", 0.8507, 0.1767, 0.6178], ["O", 0.1732, 0.8344, 0.6166], ["Sc", 0.1008, 0.9554, 0.693], ["O", 0.8301, 0.6672, 0.6173], ["O", 0.6763, 0.3428, 0.9658], ["O", 0.8932, 0.9233, 0.9128], ["O", 0.0037, 0.5173, 0.6164], ["O", 0.5791, 0.4898, 0.8465], ["Ca", 0.996, 0.1726, 0.9352], ["Ca", 0.2126, 0.0684, 0.8141], ["O", 0.1604, 0.9848, 0.7702], ["Sc", 0.4331, 0.6094, 0.7085], ["O", 0.0143, 0.0049, 0.9651], ["O", 0.3408, 0.6822, 0.9637], ["O", 0.718, 0.3241, 0.8491], ["Sc", 0.0227, 0.1805, 0.6454], ["O", 0.8248, 0.1615, 0.9654], ["Ca", 0.7979, 0.6945, 0.8186], ["O", 0.632, 0.3331, 0.9103], ["Ca", 0.2124, 0.81, 0.7561], ["O", 0.9896, 0.0, 0.6169], ["Ca", 0.7235, 0.1541, 0.8767], ["O", 0.673, 0.0061, 0.7169], ["O", 0.6654, 0.3369, 0.6162], ["Ca", 0.3382, 0.8682, 0.9345], ["O", 0.5057, 0.4916, 0.9643], ["Sc", 0.2491, 0.2901, 0.6941], ["O", 0.9752, 0.564, 0.6711], ["O", 0.6873, 0.4452, 0.6722], ["Ca", 0.6618, 0.0406, 0.645], ["Ca", 0.4124, 0.5926, 0.8727], ["O", 0.0622, 0.5898, 0.7937], ["O", 0.7178, 0.4578, 0.7319], ["Sc", 0.1574, 0.6733, 0.645], ["Sc", 0.4352, 0.6264, 0.6448], ["O", 0.6574, 0.8291, 0.6175], ["O", 0.3352, 0.1657, 0.6154], ["O", 0.4122, 0.2845, 0.7873], ["O", 0.1874, 0.3463, 0.9631], ["Sc", 0.4847, 0.9528, 0.8284], ["O", 0.2902, 0.1361, 0.7164], ["O", 0.9525, 0.9759, 0.7223], ["O", 0.7433, 0.4442, 0.797], ["O", 0.6705, 0.8349, 0.9649], ["Sc", 0.2665, 0.2085, 0.7557], ["Sc", 0.7142, 0.4724, 0.8762], ["Sc", 0.2692, 0.665, 0.809], ["O", 0.2869, 0.5103, 0.7942], ["O", 0.6896, 0.0149, 0.837], ["O", 0.0682, 0.2967, 0.6891], ["Sc", 0.6757, 0.4974, 0.9389], ["Ca", 0.5605, 0.2603, 0.7044], ["O", 0.9659, 0.9539, 0.8272], ["O", 0.1235, 0.8169, 0.911], ["O", 0.3458, 0.7241, 0.7292]]}, "structure_after_r2scan": {"lattice_angstrom": [[9.228, 5.328, 0.0], [-9.228, 5.328, 0.0], [0.0, 0.0, 47.127]], "sites_fractional": [["Si", 0.9998, 0.4988, 0.581], ["Si", 0.1654, 0.8297, 0.5814], ["Si", 0.9974, 0.997, 0.5814], ["Si", 0.1656, 0.3303, 0.5835], ["Si", 0.3292, 0.6639, 0.5816], ["Si", 0.3306, 0.1621, 0.5811], ["Si", 0.4982, 0.5005, 0.5814], ["Si", 0.6639, 0.831, 0.5817], ["Si", 0.4941, 0.995, 0.5813], ["Si", 0.664, 0.3284, 0.581], ["Si", 0.8306, 0.6622, 0.5811], ["Si", 0.8364, 0.1663, 0.5831], ["C", 0.1649, 0.6646, 0.5678], ["C", 0.3301, 0.9967, 0.5675], ["C", 0.1645, 0.1641, 0.5688], ["C", 0.3305, 0.4975, 0.5688], ["C", 0.4974, 0.8299, 0.5685], ["C", 0.498, 0.3319, 0.5686], ["C", 0.666, 0.6655, 0.5683], ["C", 0.8315, 0.9983, 0.5685], ["C", 0.666, 0.1624, 0.5691], ["C", 0.8314, 0.4967, 0.5681], ["C", 0.9981, 0.8302, 0.5688], ["C", 0.0005, 0.3323, 0.569], ["Si", 0.1665, 0.6663, 0.528], ["Si", 0.3325, 0.9992, 0.5279], ["Si", 0.1661, 0.1664, 0.5285], ["Si", 0.3323, 0.4992, 0.5285], ["Si", 0.4996, 0.8326, 0.5283], ["Si", 0.4995, 0.3331, 0.5283], ["Si", 0.6666, 0.6666, 0.5281], ["Si", 0.8328, 0.9999, 0.5284], ["Si", 0.6669, 0.1656, 0.5286], ["Si", 0.833, 0.4995, 0.528], ["Si", 0.9998, 0.8329, 0.5283], ["Si", 0.0002, 0.333, 0.5286], ["C", 0.1667, 0.5, 0.5148], ["C", 0.3333, 0.8333, 0.5148], ["C", 0.1667, 1.0, 0.5148], ["C", 0.3333, 0.3333, 0.5148], ["C", 0.5, 0.6667, 0.5148], ["C", 0.5, 0.1667, 0.5148], ["C", 0.6667, 0.5, 0.5148], ["C", 0.8333, 0.8333, 0.5148], ["C", 0.6667, 1.0, 0.5148], ["C", 0.8333, 0.3333, 0.5148], ["C", 0.0, 0.6667, 0.5148], ["C", 0.0, 0.1667, 0.5148], ["Si", 0.1667, 0.5, 0.4746], ["Si", 0.3333, 0.8333, 0.4746], ["Si", 0.1667, 1.0, 0.4746], ["Si", 0.3333, 0.3333, 0.4746], ["Si", 0.5, 0.6667, 0.4746], ["Si", 0.5, 0.1667, 0.4746], ["Si", 0.6667, 0.5, 0.4746], ["Si", 0.8333, 0.8333, 0.4746], ["Si", 0.6667, 1.0, 0.4746], ["Si", 0.8333, 0.3333, 0.4746], ["Si", 0.0, 0.6667, 0.4746], ["Si", 0.0, 0.1667, 0.4746], ["C", 0.1667, 0.6667, 0.4613], ["C", 0.3333, 0.0, 0.4613], ["C", 0.1667, 0.1667, 0.4613], ["C", 0.3333, 0.5, 0.4613], ["C", 0.5, 0.8333, 0.4613], ["C", 0.5, 0.3333, 0.4613], ["C", 0.6667, 0.6667, 0.4613], ["C", 0.8333, 0.0, 0.4613], ["C", 0.6667, 0.1667, 0.4613], ["C", 0.8333, 0.5, 0.4613], ["C", 0.0, 0.8333, 0.4613], ["C", 0.0, 0.3333, 0.4613], ["Si", 0.1667, 0.6667, 0.4212], ["Si", 0.3333, 0.0, 0.4212], ["Si", 0.1667, 0.1667, 0.4212], ["Si", 0.3333, 0.5, 0.4212], ["Si", 0.5, 0.8333, 0.4212], ["Si", 0.5, 0.3333, 0.4212], ["Si", 0.6667, 0.6667, 0.4212], ["Si", 0.8333, 0.0, 0.4212], ["Si", 0.6667, 0.1667, 0.4212], ["Si", 0.8333, 0.5, 0.4212], ["Si", 0.0, 0.8333, 0.4212], ["Si", 0.0, 0.3333, 0.4212], ["C", 1.0, 0.5, 0.408], ["C", 0.1667, 0.8333, 0.408], ["C", 0.0, 0.0, 0.408], ["C", 0.1667, 0.3333, 0.408], ["C", 0.3333, 0.6667, 0.408], ["C", 0.3333, 0.1667, 0.408], ["C", 0.5, 0.5, 0.408], ["C", 0.6667, 0.8333, 0.408], ["C", 0.5, 1.0, 0.408], ["C", 0.6667, 0.3333, 0.408], ["C", 0.8333, 0.6667, 0.408], ["C", 0.8333, 0.1667, 0.408], ["Si", 1.0, 0.5, 0.3678], ["Si", 0.1667, 0.8333, 0.3678], ["Si", 0.0, 0.0, 0.3678], ["Si", 0.1667, 0.3333, 0.3678], ["Si", 0.3333, 0.6667, 0.3678], ["Si", 0.3333, 0.1667, 0.3678], ["Si", 0.5, 0.5, 0.3678], ["Si", 0.6667, 0.8333, 0.3678], ["Si", 0.5, 1.0, 0.3678], ["Si", 0.6667, 0.3333, 0.3678], ["Si", 0.8333, 0.6667, 0.3678], ["Si", 0.8333, 0.1667, 0.3678], ["C", 0.1667, 0.6667, 0.3544], ["C", 0.3333, 0.0, 0.3544], ["C", 0.1667, 0.1667, 0.3544], ["C", 0.3333, 0.5, 0.3544], ["C", 0.5, 0.8333, 0.3544], ["C", 0.5, 0.3333, 0.3544], ["C", 0.6667, 0.6667, 0.3544], ["C", 0.8333, 0.0, 0.3544], ["C", 0.6667, 0.1667, 0.3544], ["C", 0.8333, 0.5, 0.3544], ["C", 0.0, 0.8333, 0.3544], ["C", 0.0, 0.3333, 0.3544], ["H", 0.1667, 0.6667, 0.3317], ["H", 0.3333, 0.0, 0.3317], ["H", 0.1667, 0.1667, 0.3317], ["H", 0.3333, 0.5, 0.3317], ["H", 0.5, 0.8333, 0.3317], ["H", 0.5, 0.3333, 0.3317], ["H", 0.6667, 0.6667, 0.3317], ["H", 0.8333, 0.0, 0.3317], ["H", 0.6667, 0.1667, 0.3317], ["H", 0.8333, 0.5, 0.3317], ["H", 0.0, 0.8333, 0.3317], ["H", 0.0, 0.3333, 0.3317], ["Si", 0.0022, 0.5022, 0.9974], ["Si", 0.1651, 0.8348, 0.0002], ["Si", 0.0005, 0.0001, 0.9993], ["Si", 0.1699, 0.3378, 0.9988], ["Si", 0.3353, 0.6729, 0.9988], ["Si", 0.3344, 0.1674, 0.0075], ["Si", 0.5012, 0.5007, 0.9996], ["Si", 0.6679, 0.8346, 0.9991], ["Si", 0.5041, 0.007, 0.9989], ["Si", 0.6727, 0.3353, 0.0004], ["Si", 0.8322, 0.6656, 0.9997], ["Si", 0.8331, 0.1668, 0.9996], ["C", 0.1681, 0.6691, 0.0126], ["C", 0.3344, 0.0006, 0.0136], ["C", 0.1674, 0.169, 0.013], ["C", 0.3357, 0.5039, 0.0123], ["C", 0.5019, 0.8381, 0.0124], ["C", 0.5028, 0.3347, 0.0133], ["C", 0.6663, 0.6665, 0.013], ["C", 0.8351, 0.001, 0.0129], ["C", 0.6687, 0.1689, 0.0137], ["C", 0.836, 0.502, 0.0131], ["C", 0.9986, 0.8337, 0.0132], ["C", 0.002, 0.3346, 0.0122], ["Si", 0.1664, 0.6664, 0.0527], ["Si", 0.3336, 0.9993, 0.0541], ["Si", 0.1658, 0.1669, 0.0539], ["Si", 0.3336, 0.5015, 0.0528], ["Si", 0.5005, 0.8343, 0.0527], ["Si", 0.5011, 0.3341, 0.0541], ["Si", 0.6665, 0.6668, 0.053], ["Si", 0.8333, 0.9997, 0.0529], ["Si", 0.6675, 0.1668, 0.0533], ["Si", 0.8346, 0.5004, 0.053], ["Si", 0.9987, 0.8325, 0.0532], ["Si", 0.0004, 0.334, 0.0525], ["C", 0.1667, 0.5, 0.0667], ["C", 0.3333, 0.8333, 0.0667], ["C", 0.1667, 1.0, 0.0667], ["C", 0.3333, 0.3333, 0.0667], ["C", 0.5, 0.6667, 0.0667], ["C", 0.5, 0.1667, 0.0667], ["C", 0.6667, 0.5, 0.0667], ["C", 0.8333, 0.8333, 0.0667], ["C", 0.6667, 1.0, 0.0667], ["C", 0.8333, 0.3333, 0.0667], ["C", 0.0, 0.6667, 0.0667], ["C", 0.0, 0.1667, 0.0667], ["Si", 0.1667, 0.5, 0.1069], ["Si", 0.3333, 0.8333, 0.1069], ["Si", 0.1667, 1.0, 0.1069], ["Si", 0.3333, 0.3333, 0.1069], ["Si", 0.5, 0.6667, 0.1069], ["Si", 0.5, 0.1667, 0.1069], ["Si", 0.6667, 0.5, 0.1069], ["Si", 0.8333, 0.8333, 0.1069], ["Si", 0.6667, 1.0, 0.1069], ["Si", 0.8333, 0.3333, 0.1069], ["Si", 0.0, 0.6667, 0.1069], ["Si", 0.0, 0.1667, 0.1069], ["C", 0.1667, 0.6667, 0.1202], ["C", 0.3333, 0.0, 0.1202], ["C", 0.1667, 0.1667, 0.1202], ["C", 0.3333, 0.5, 0.1202], ["C", 0.5, 0.8333, 0.1202], ["C", 0.5, 0.3333, 0.1202], ["C", 0.6667, 0.6667, 0.1202], ["C", 0.8333, 0.0, 0.1202], ["C", 0.6667, 0.1667, 0.1202], ["C", 0.8333, 0.5, 0.1202], ["C", 0.0, 0.8333, 0.1202], ["C", 0.0, 0.3333, 0.1202], ["Si", 0.1667, 0.6667, 0.1603], ["Si", 0.3333, 0.0, 0.1603], ["Si", 0.1667, 0.1667, 0.1603], ["Si", 0.3333, 0.5, 0.1603], ["Si", 0.5, 0.8333, 0.1603], ["Si", 0.5, 0.3333, 0.1603], ["Si", 0.6667, 0.6667, 0.1603], ["Si", 0.8333, 0.0, 0.1603], ["Si", 0.6667, 0.1667, 0.1603], ["Si", 0.8333, 0.5, 0.1603], ["Si", 0.0, 0.8333, 0.1603], ["Si", 0.0, 0.3333, 0.1603], ["C", 1.0, 0.5, 0.1735], ["C", 0.1667, 0.8333, 0.1735], ["C", 0.0, 0.0, 0.1735], ["C", 0.1667, 0.3333, 0.1735], ["C", 0.3333, 0.6667, 0.1735], ["C", 0.3333, 0.1667, 0.1735], ["C", 0.5, 0.5, 0.1735], ["C", 0.6667, 0.8333, 0.1735], ["C", 0.5, 1.0, 0.1735], ["C", 0.6667, 0.3333, 0.1735], ["C", 0.8333, 0.6667, 0.1735], ["C", 0.8333, 0.1667, 0.1735], ["Si", 1.0, 0.5, 0.2137], ["Si", 0.1667, 0.8333, 0.2137], ["Si", 0.0, 0.0, 0.2137], ["Si", 0.1667, 0.3333, 0.2137], ["Si", 0.3333, 0.6667, 0.2137], ["Si", 0.3333, 0.1667, 0.2137], ["Si", 0.5, 0.5, 0.2137], ["Si", 0.6667, 0.8333, 0.2137], ["Si", 0.5, 1.0, 0.2137], ["Si", 0.6667, 0.3333, 0.2137], ["Si", 0.8333, 0.6667, 0.2137], ["Si", 0.8333, 0.1667, 0.2137], ["C", 0.1667, 0.6667, 0.2271], ["C", 0.3333, 0.0, 0.2271], ["C", 0.1667, 0.1667, 0.2271], ["C", 0.3333, 0.5, 0.2271], ["C", 0.5, 0.8333, 0.2271], ["C", 0.5, 0.3333, 0.2271], ["C", 0.6667, 0.6667, 0.2271], ["C", 0.8333, 0.0, 0.2271], ["C", 0.6667, 0.1667, 0.2271], ["C", 0.8333, 0.5, 0.2271], ["C", 0.0, 0.8333, 0.2271], ["C", 0.0, 0.3333, 0.2271], ["H", 0.1667, 0.6667, 0.2498], ["H", 0.3333, 0.0, 0.2498], ["H", 0.1667, 0.1667, 0.2498], ["H", 0.3333, 0.5, 0.2498], ["H", 0.5, 0.8333, 0.2498], ["H", 0.5, 0.3333, 0.2498], ["H", 0.6667, 0.6667, 0.2498], ["H", 0.8333, 0.0, 0.2498], ["H", 0.6667, 0.1667, 0.2498], ["H", 0.8333, 0.5, 0.2498], ["H", 0.0, 0.8333, 0.2498], ["H", 0.0, 0.3333, 0.2498], ["Sc", 0.9336, 0.8731, 0.7633], ["Sc", 0.994, 0.8293, 0.9417], ["O", 0.6063, 0.9767, 0.913], ["O", 0.3492, 0.3703, 0.7317], ["Sc", 0.8792, 0.4007, 0.8252], ["Sc", 0.0729, 0.3335, 0.782], ["O", 0.5531, 0.7329, 0.6754], ["O", 0.1677, 0.8512, 0.9661], ["Sc", 0.8234, 0.4842, 0.6385], ["Sc", 0.8554, 0.018, 0.8152], ["O", 0.9422, 0.2436, 0.8165], ["O", 0.6137, 0.6673, 0.7295], ["Sc", 0.3225, 0.9961, 0.6408], ["O", 0.1627, 0.3205, 0.6183], ["Ca", 0.575, 0.4748, 0.7595], ["O", 0.895, 0.564, 0.8502], ["O", 0.4119, 0.0547, 0.8316], ["Ca", 0.5625, 0.8231, 0.7569], ["Ca", 0.0182, 0.5163, 0.9181], ["O", 0.3907, 0.4268, 0.6741], ["O", 0.868, 0.7524, 0.6783], ["O", 0.9635, 0.3535, 0.748], ["O", 0.0058, 0.6353, 0.7294], ["Ca", 0.4889, 0.3363, 0.642], ["O", 0.2681, 0.6072, 0.6719], ["O", 0.2236, 0.4837, 0.908], ["Sc", 0.546, 0.2725, 0.8211], ["O", 0.5313, 0.626, 0.914], ["O", 0.3174, 0.6598, 0.6167], ["O", 0.8097, 0.5793, 0.9067], ["O", 0.2063, 0.8388, 0.6727], ["Sc", 0.8269, 0.8266, 0.6391], ["O", 0.8287, 0.6601, 0.7733], ["Ca", 0.0937, 0.4939, 0.706], ["O", 0.7796, 0.9154, 0.7793], ["O", 0.8371, 0.9862, 0.6651], ["Sc", 0.8786, 0.4895, 0.7606], ["O", 0.068, 0.1503, 0.7686], ["O", 0.4777, 0.9858, 0.6158], ["O", 0.4969, 0.5095, 0.6162], ["Sc", 0.3455, 0.5192, 0.9418], ["O", 0.4915, 0.0693, 0.6699], ["Ca", 0.9545, 0.7757, 0.8793], ["O", 0.357, 0.7071, 0.8465], ["Sc", 0.6748, 0.8348, 0.9245], ["O", 0.5013, 0.0261, 0.9647], ["Sc", 0.8358, 0.5687, 0.6991], ["Sc", 0.7393, 0.8412, 0.6996], ["Ca", 0.9065, 0.1361, 0.7276], ["O", 0.1597, 0.0858, 0.6655], ["O", 0.8596, 0.2685, 0.9108], ["O", 0.3899, 0.8102, 0.7911], ["Sc", 0.6774, 0.1802, 0.9377], ["O", 0.0047, 0.5052, 0.9636], ["O", 0.8286, 0.6625, 0.9645], ["Ca", 0.4157, 0.8451, 0.692], ["O", 0.8508, 0.1669, 0.6181], ["O", 0.1707, 0.8246, 0.6165], ["Sc", 0.0939, 0.9229, 0.6925], ["O", 0.8277, 0.6566, 0.6168], ["O", 0.6739, 0.3382, 0.9657], ["O", 0.8818, 0.8979, 0.912], ["O", 0.9993, 0.5091, 0.6161], ["O", 0.5752, 0.4433, 0.8462], ["Ca", 0.9944, 0.1802, 0.9364], ["Ca", 0.2012, 0.0223, 0.8148], ["O", 0.1504, 0.9404, 0.7709], ["Sc", 0.4276, 0.5705, 0.7091], ["O", 0.0119, 0.0058, 0.9648], ["O", 0.3385, 0.6772, 0.9637], ["O", 0.7045, 0.2702, 0.8496], ["Sc", 0.02, 0.1628, 0.6446], ["O", 0.8209, 0.1612, 0.9651], ["Ca", 0.789, 0.6441, 0.8196], ["O", 0.6011, 0.3049, 0.9122], ["Ca", 0.2054, 0.768, 0.757], ["O", 0.9864, 0.9897, 0.6167], ["Ca", 0.7385, 0.1144, 0.8763], ["O", 0.6649, 0.9656, 0.7183], ["O", 0.6659, 0.3299, 0.6158], ["Ca", 0.3328, 0.8586, 0.9353], ["O", 0.5001, 0.485, 0.9648], ["Sc", 0.2407, 0.2528, 0.6945], ["O", 0.9686, 0.5398, 0.6715], ["O", 0.6813, 0.4196, 0.6726], ["Ca", 0.6587, 0.0219, 0.644], ["Ca", 0.396, 0.5575, 0.8752], ["O", 0.0517, 0.5404, 0.7946], ["O", 0.7123, 0.4176, 0.732], ["Sc", 0.1524, 0.6571, 0.6447], ["Sc", 0.4138, 0.592, 0.6453], ["O", 0.663, 0.8278, 0.6169], ["O", 0.3329, 0.1535, 0.6157], ["O", 0.406, 0.2409, 0.787], ["O", 0.1827, 0.3389, 0.9642], ["Sc", 0.4734, 0.9065, 0.8297], ["O", 0.2742, 0.0926, 0.7165], ["O", 0.9418, 0.9323, 0.7226], ["O", 0.7337, 0.3942, 0.7972], ["O", 0.6682, 0.8301, 0.9651], ["Sc", 0.2573, 0.1662, 0.7561], ["Sc", 0.7018, 0.421, 0.8771], ["Sc", 0.2576, 0.618, 0.8101], ["O", 0.2737, 0.4619, 0.7957], ["O", 0.6781, 0.9635, 0.8373], ["O", 0.0637, 0.2657, 0.6898], ["Sc", 0.6632, 0.4838, 0.9387], ["Ca", 0.5552, 0.2312, 0.7037], ["O", 0.956, 0.9061, 0.8285], ["O", 0.1112, 0.795, 0.9115], ["O", 0.3414, 0.686, 0.7294]]}, "definitions": "The barrier for holes is the channel's valence edge less the insulator's, and that for electrons is the insulator's conduction edge less the channel's. By our own rule, the glass's valence edge passes over one filled level for every 20 anions, which in oxides usually puts it 0.2 to 0.7 eV under the highest, and with nitrogen can put it further. Its conduction edge passes over up to as many empty levels that are spread over fewer than ten atoms.", "notes_on_the_results": {"known_limit": "Against 12 measured cases on GaN and SiC, ten of this method's conduction edges were within about 0.8 eV, as often high as low. MgO's was about 3 eV too low, and that of an oxide of Al and Ti 1.5 eV too high. So a change in the barrier for electrons between insulators was no better than predicting none. "}, "run_times": ["r²SCAN and HSE06 on the channel's crystal (8 atoms): 8 s on 16 vCPUs (Intel Xeon).", "melt, quench and vibrations of the glass with PET-MAD, 6 runs (108 atoms): 1,747 to 2,456 s each on 4 vCPUs (AMD EPYC).", "r²SCAN relaxation of the glass in the DFT code, 6 runs (108 atoms): 150 to 743 s each on 16 vCPUs (AMD EPYC, Intel Xeon).", "levels of the glass in the DFT code, once with HSE06 and twice with dielectric-dependent PBE0, 6 runs (108 atoms): 341 to 473 s each on 16 vCPUs (AMD EPYC, Intel Xeon).", "melt and quench of the insulator on the channel with PET-MAD, 10 runs (279 atoms): 805 to 2,289 s each on 16 vCPUs (AMD EPYC, Intel Xeon).", "r²SCAN relaxation of the stack in the DFT code, 10 runs (375 atoms): 198 to 532 s each on 16 vCPUs (AMD EPYC, Intel Xeon)."]}